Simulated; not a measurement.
{"formula": "CaZn2Si2O7·H2O", "space_group": "Aea2", "property": "vacancy", "of": {"defect": "Si vacancy", "charge": 0}, "method": {"name": "r²SCAN supercell, relaxed in a fixed cell", "program": "dft", "known_error": "In 25 pure metals the vacancy's energy was 0.3 eV from the measured one on average and up to 1.1 eV off, and five vacancies other than O's in compounds with a gap were 0.2 to 1.1 eV too low; no alloy or metallic compound was checked, and of magnetic compounds only two oxides, whose O vacancies were 0.3 and 0.9 eV too high."}, "notes": ["It is in a supercell of 120 atoms that repeats every 10.6 Å.", "In the compound the chemical potential of Si is at most its element's, and wherever it is lower, the vacancy costs less by as much.", "Only the neutral defect was calculated, though in a crystal with a gap a charged one may cost less.", "The remaining notes are on the crystal's structure and ground state.", "The gap in r²SCAN is typically 20 to 30% too narrow, by our tests."], "caution": "Some of these results are doubtful; see the notes after them.", "values": {"formation_energy_with_its_atom_put_in_its_element_eV": 12.66, "element_as": "Si (space group Fd-3m)", "change_of_net_moment_muB": 0.0}, "structure": {"cell": {"a": 12.492, "b": 6.292, "c": 8.537}, "sites": [["Ca", "4a", 0, 0, 0], ["Zn", "8b", 0.2472, 0.2421, 0.3824], ["H", "8b", 0.0469, 0.421, 0.8392], ["Si", "8b", 0.1183, 0.0038, 0.6227], ["O", "4a", 0, 0, 0.2684], ["O", "4a", 0, 0, 0.7133], ["O", "8b", 0.122, 0.3014, 0.0042], ["O", "8b", 0.128, 0.2243, 0.5272], ["O", "8b", 0.2069, 0.4936, 0.2628]], "relaxed_in": "r²SCAN", "starting_structure": "a measured one from the Crystallography Open Database"}, "ground_state": {"method": "r²SCAN", "program": "dft", "energy_above_hull_meV_per_atom": 2, "magnetic_order": "none"}, "notes_on_the_results": {"notes": ["With no atom moved, it would take 18.07 eV in a run without spin, and perhaps far less with spin.", "Relaxing moves the nearest atoms: 4 O by between 0.80 Å inwards and 0.32 Å outwards. That counts only the distance from the site, and the whole move is up to 1.47 Å. The distances that shorten by 0.4 Å or more, to under 3.6 Å, are 2 O–O from 2.67 to 1.46 Å, 1 H–O from 2.92 to 1.47 Å, 1 O–Zn from 3.63 to 2.77 Å, 1 O–Zn from 3.68 to 2.90 Å, 1 O–Zn from 3.41 to 2.98 Å, 1 Ca–H from 3.94 to 3.41 Å and 21 more, which may include new bonds. Further out, 2 H and 1 O move by 1.1 to 1.6 Å.", "The crystal's gap in r²SCAN is 4.28 eV, and the vacancy leaves 2.0 electrons in it, about 1.0 eV above the valence band. Its empty levels lie down to about 0.1 eV under the conduction band, and further filled levels lie up to about 0.3 eV above the valence band.", "A learned potential (PET-OMat) gave DFT its first guess. It also pushed the atoms around this vacancy to look for other minima, and the lowest that it reached in that way led DFT to the form that counts. Such a search can miss a still lower one. From the undistorted crystal, DFT reached the same energy. Ten further starting structures for DFT had a new bond or two between the vacancy's anions, or one anion moved into the empty site. Those gave no clearly lower form. Also relaxed: the same site from a starting structure with an anion in the empty site, 0.09 eV higher (its largest move is H's 1.84 Å, its shortest new contact is O–O at 1.42 Å and its highest filled level lies about 1.2 eV above the valence band); the same site from its first guess, 0.20 eV higher (its largest move is H's 1.69 Å, its shortest new contact is O–O at 1.42 Å and its highest filled level lies about 1.0 eV above the valence band); the same site from a starting structure with bonded anions, 0.22 eV higher (its largest move is O's 1.40 Å, its shortest new contact is O–O at 1.41 Å and its highest filled level lies about 1.3 eV above the valence band); the same site from a starting structure with an anion in the empty site, 0.96 eV higher; the same site from a starting structure with bonded anions, 1.11 eV higher; the same site from a starting structure with bonded anions, 1.25 eV higher; the same site from a starting structure with bonded anions, 1.70 eV higher; the same site from a starting structure with bonded anions, 2.00 eV higher; the same site from a starting structure with an anion in the empty site, 2.10 eV higher."]}, "run_times": {"this_property": ["The learned potential PET-OMat, relaxations of a supercell with a vacancy (119 atoms, 1 defect position): 6.0 min on 16 vCPUs (AMD EPYC).", "r²SCAN relaxation in a fixed cell, 14 runs (8 k-points): from 67 s (119 atoms, 10 steps) to 2.7 min (119 atoms, 23 steps) on 16 vCPUs (AMD EPYC), summing to 27 min.", "r²SCAN single point, 29 runs (119 atoms): from 39 s (8 k-points) to 1.7 min (8 k-points, spin-polarised) on 16 vCPUs, summing to 26 min.", "r²SCAN single point, 2 runs (30 atoms): 11 s (32 k-points) and 26 s (64 k-points) on 4 vCPUs (AMD EPYC).", "Together these used 16 vCPU-hours.", "Its runs, timed or not, include those on the perfect crystal, but not any shared ones behind its element's energy."]}}